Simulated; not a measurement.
{"formula": "FrK2TaPo4", "space_group": "I-42m", "property": "Bader charges", "method": {"name": "r²SCAN+rVV10, with Bader's analysis of the density", "program": "our DFT code", "known_error": "In our tests on over 100 crystals, our DFT code's and VASP's mean charges of an element differed by 0.01 e in the median, and by about 0.3 e at most, in perchlorates, where our DFT code's match a calculation with all the electrons."}, "notes": ["A Bader charge is not an oxidation state: in a salt it's usually smaller, and in an alloy it also counts how the atoms share the space.", "Our own script averages the atoms' charges, and gives any maximum of the density on a bond between two like atoms of a non-metal or metalloid to those atoms.", "The values leave out spin–orbit coupling.", "The remaining notes are on the crystal's structure and ground state.", "One compound that might be among its lowest competing phases, Ta₂₁Po₁₃ (structure by analogy, space group P6mm, with 136 atoms in its primitive cell), went uncalculated, so the energy above the hull may be too low.", "Nearly all the compounds of Fr and Po from which the hull is built are copies of like elements' compounds, so a missing competing phase is likelier than usual.", "The ground state's two gaps alone don't show whether spin–orbit coupling has inverted the bands.", "Without spin–orbit coupling, the gap in r²SCAN+rVV10 of a compound of Pb, Bi or Po can be far wider than the real one, as it is in PbTe and Bi₂Te₃.", "With spin–orbit coupling a gap in r²SCAN+rVV10 is usually too narrow, unless the bands are inverted, so it needn't be nearer the real one than the gap without."], "structure": {"cell": {"a": 8.624, "c": 9.443}, "sites": [["Fr", "2a", 0, 0, 0], ["K", "4c", 0, 0.5, 0], ["Ta", "2b", 0, 0, 0.5], ["Po", "8i", 0.1815, 0.1815, 0.3342]], "relaxed_in": "r²SCAN+rVV10", "starting_structure": "a guess, made by putting other elements into another crystal's structure, with its cell estimated from like compounds, by learned potentials and a fit to DFT's volumes"}, "values": {"mean_charges_e": {"Fr": 0.72, "K": 0.8, "Ta": 1.3, "Po": -0.91}, "mean_basin_volumes_Å3": {"Fr": 44.2, "K": 24.8, "Ta": 20.9, "Po": 59.1}}, "ground_state": {"method": "r²SCAN+rVV10", "program": "our DFT code", "energy_above_hull_meV_per_atom": 27, "magnetic_order": "none"}, "run_times": {"this_property": ["Our DFT code, r²SCAN+rVV10 single point with Bader charges (8 atoms, 5×5×5 k-mesh): 52 s on 4 vCPUs (Intel Xeon)."]}}